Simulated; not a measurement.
{"formula": "YBiO4", "space_group": "P2/c", "property": "point defect", "of": {"defect": "Y on Bi's site"}, "method": {"name": "HSE06 supercell at one k-point, with the atoms held where r²SCAN left them after a search in PBEsol, and corrected for its size", "program": "VASP 6.6.1, with our DFT code for the band gap and the permittivities, and pydefect 0.10.1 for the correction"}, "notes": ["Charges from +2 to −2 were calculated, in a supercell of 72 atoms whose images lie 9.6 Å apart. There, at one mean-value k-point, away from Γ, VASP relaxed 17 defect structures with PBEsol, and then, with r²SCAN, the best at each charge that the defect held. A relaxation stops, often at its first step in the second functional, once it is predicted to gain under 4 meV more in the first or 8 meV in the second, and that gain is counted. One that runs out of steps may have up to 50 meV left. The size correction (after Kumagai and Oba) uses a static permittivity of 18 to 32 by axis.", "The remaining notes are on the crystal's structure and ground state.", "The gap in r²SCAN is typically 20 to 30% too narrow, by our tests."], "caution": "Some of these results are doubtful; see the notes after them.", "structure": {"cell": {"a": 5.251, "b": 5.509, "c": 5.469, "beta": 94.39}, "sites": [["Y", "2e", 0, 0.2341, 0.25], ["Bi", "2f", 0.5, 0.7147, 0.25], ["O", "4g", 0.2442, 0.0593, 0.5709], ["O", "4g", 0.2529, 0.4508, 0.9779]], "relaxed_in": "r²SCAN", "starting_structure": "a calculated one, made by putting other elements into a structure from the Materials Project or the Crystallography Open Database and relaxing it with the learned potential PET-OMat"}, "values": {"stable_charges": null, "transition_levels": null}, "ground_state": {"method": "r²SCAN", "program": "our DFT code", "energy_above_hull_meV_per_atom": 0, "magnetic_order": "none"}, "notes_on_the_results": {"notes": ["VASP then ran HSE06 on five of the defect's structures and on the perfect cell, with the atoms held. Those are the states that were stable in r²SCAN or might become so, and the hybrid hasn't tested any other charge. The valence-band top is the perfect cell's highest level, moved by r²SCAN's step from its k-point to the true top, and the gap of 2.2 eV is HSE06's by our DFT code. These values leave out spin–orbit coupling, which widens the ground state's gap by 0.03 eV.", "Its levels in HSE06 aren't settled, since not every run finished soundly.", "Counting from the valence-band top, the study from r²SCAN's energies, in the same gap, has (+1/0) at 1.18 eV; (0/−2) at 1.23 eV. Not all of that study's levels are settled.", "These further numbers aren't settled. By HSE06's own states, at +1, 0, −1 and −2, (+1/0) lies 1.04 eV above the valence-band top, and (0/−2) lies 0.82 eV below the conduction-band bottom."], "on_the_method": {"known_error": "This sort of defect wasn't checked systematically, but donors' levels deeper than 0.1 eV were 0.3 eV from measured ones on average, and anion vacancies' 0.5 eV."}}, "run_times": {"this_property": ["Our DFT code, r²SCAN single point (12 atoms, 60 k-points): 5 s on 4 vCPUs (Intel Xeon 6975P-C).", "Our DFT code, HSE06 single point with band energies (12 atoms, 90 k-points, bands at 1 k-point): 70 s on 16 vCPUs (AMD EPYC).", "Our DFT code, r²SCAN single point with band energies (12 atoms, 126 k-points, bands at 4 k-points): 10 s on 4 vCPUs (AMD EPYC).", "Our DFT code, r²SCAN DFPT Γ-point phonons, permittivity and Born charges with their ground state (12 atoms, 150 k-points, further k-points of its own for the field's response): 2.1 min on 16 vCPUs (AMD EPYC).", "pydefect, finite-size charge corrections, 21 runs: 2 to 4 s each on 4 vCPUs, summing to 62 s.", "Its runs, timed or not, include those on the perfect crystal, and the semilocal search for the defect's structures."]}}